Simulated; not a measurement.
{"formula": "CoIrPt2", "space_group": "R3m", "property": "magnetic moments under pressure", "method": {"name": "r²SCAN, from cells of slightly less and more volume with the shape and atoms relaxed, at 0 K", "program": "dft", "known_error": "In our tests of r²SCAN on three strongly magnetic metals, the net moment's fall with pressure was within 12% of the measured one in two of them, but three times too small in YFe₂, and in 29 crystals whose d ln m/d ln V was 1 or more, another meta-GGA found no magnetic order in half, and typically differed by a factor of two in the rest."}, "notes": ["The values leave out spin–orbit coupling.", "The remaining notes are on the crystal's structure and ground state.", "r²SCAN puts the magnetic metals Cr, Fe and Co too low in energy beside many of their compounds, so one that has been made can seem unstable, most of all where that element is among its competing phases.", "r²SCAN can give a metal moments that are too large, or that the real one lacks, and can choose the wrong order."], "caution": "Some of these results are doubtful; see the notes after them.", "values": {"log_moment_slope_with_log_volume": 1.17, "hydrostatic_bulk_modulus_GPa": 267}, "structure": {"cell": {"a": 2.714, "c": 26.566}, "sites": [["Co", "3a", 0, 0, 0], ["Ir", "3a", 0, 0, 0.2574], ["Pt", "3a", 0, 0, 0.5027], ["Pt", "3a", 0, 0, 0.7455]], "relaxed_in": "r²SCAN", "starting_structure": "a calculated one from the Alexandria database"}, "ground_state": {"method": "r²SCAN", "program": "dft", "energy_above_hull_meV_per_atom": 111, "magnetic_order": "antiferromagnetic"}, "notes_on_the_results": {"notes": ["With 2% less and more volume (steps of 0.02 in ln V), and the shape and atoms relaxed, in the same magnetic order, the pressure changes by +5.64 and −5.06 GPa, which is a bulk modulus of 267 GPa. Each 1% of volume changes a by 0.29% and c by 0.41%.", "The integral of the spin density's size, which is 0.79 μB per atom, changes by −2.36% when squeezed and by +2.32% when stretched, so d ln m/d ln V is 1.17.", "Its elastic constants didn't settle whether the structure is mechanically stable, and these results are for it with its symmetry kept."]}, "run_times": {"this_property": ["r²SCAN relaxation in a fixed cell, 5 runs (8 atoms, 841 k-points, spin-polarised): from 17 s (1 step) to 45 s (4 steps) on 16 vCPUs (Intel Xeon), summing to 2.7 min."]}}